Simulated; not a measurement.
{"formula": "ZrO2", "space_group": "P2_1/c", "property": "a dopant's or impurity's charge states, levels and formation energy", "of": {"defect": "Pt on Zr's site"}, "series": ["Guests on Zr's site in ZrO2 (P2_1/c)", "Pt on Zr's site in different crystals"], "results": {"r²SCAN": {"method": {"name": "r²SCAN supercell at one k-point, searched from several starting structures in PBEsol, with more supplied afterwards, corrected for its size, and set against HSE06's band edges, with the energies of the states that are stable or nearly so from a larger supercell of 144 atoms", "program": "VASP 6.6.1 for the supercells and the alignment of the band edges, and our DFT code for the host's permittivities, gap in HSE06 and competing phases, with our own scripts for the search, the relaxations and the size correction", "known_error": "As it's run here, against 33 measured levels of 4d and 5d metals on a site (21 in Si or Ge), this method was 0.18 eV off on average, or 14% of the gap (35% at worst), and mostly too high, where guessing mid-gap is 26% off. Any that it didn't find in the gap (5) count as at its edge. That passed our mark. The tests of the method as it's run here weren't blind: the calculation, and our rules for which values count, were refined after results on those cases had been seen, though nothing was fitted to them. Formation energies were checked only for 8 interstitial 3d metals in Si, and were 0.43 eV (16%) from measured ones on average, and mostly too low.", "formation_energies": "They are VASP's, all lowered by 0.12 eV, which is our DFT code's difference from it on single points at a charge of 0, each with its own elements. That is because VASP's PAW files here are lighter."}, "values": {"host_band_gap_in_HSE06_eV": 5.21, "transition_levels": [{"charges": "+2/+1", "above_valence_band_eV": 0.4, "below_conduction_band_eV": 4.81}, {"charges": "+1/0", "above_valence_band_eV": 1.04, "below_conduction_band_eV": 4.17}, {"charges": "0/-2", "above_valence_band_eV": 2.94, "below_conduction_band_eV": 2.27}, {"charges": "-2/-4", "above_valence_band_eV": 4.28, "below_conduction_band_eV": 0.93}], "formation_energy_with_fermi_level_at_valence_band_top_eV": {"+2": 0.02, "+1": 0.42, "0": 1.46, "-1": 4.84, "-2": 7.33, "-3": 12.24, "-4": 15.89}, "formation_energy_with_fermi_level_in_mid_gap_eV": 1.46, "growth_for_these_energies": {"favours_the_defect": "most", "chemical_potentials_from_elements_at_0_K_eV": {"Pt": 0.0, "Zr": -9.04}, "in_equilibrium_with": ["O₂ gas at 1000 K and 1 bar", "elemental Pt"]}, "unpaired_electrons": {"+2": 0, "+1": 1, "0": 0, "-2": 0, "-4": 0}, "capture_of_a_carrier": {"charge_before": -1, "captures": "electron", "zero_phonon_line_eV": 2.72, "relaxation_energy_eV": 2.49, "mean_phonon_energy_meV": null, "huang_rhys_factor": null, "classical_barrier_to_nonradiative_capture_eV": null, "emission_peak_if_radiative_eV": null, "emission_width_at_300_K_eV": null}}, "bader_charges": {"method": "Bader's partition of r²SCAN's density in our DFT code, on VASP's structures and spins, in units of e. They are usually much smaller than formal charges.", "by_the_cell's_charge": {"+2": {"guest": 1.94, "atom_that_it_replaces": 2.69, "nearest_neighbours": [{"element": "O", "count": 7, "mean_charge": -1.09, "in_the_perfect_crystal": -1.35}]}, "+1": {"guest": 1.82, "atom_that_it_replaces": 2.69, "nearest_neighbours": [{"element": "O", "count": 6, "mean_charge": -1.13, "in_the_perfect_crystal": -1.34}]}, "0": {"guest": 1.65, "atom_that_it_replaces": 2.69, "nearest_neighbours": [{"element": "O", "count": 6, "mean_charge": -1.19, "in_the_perfect_crystal": -1.34}]}, "−2": {"guest": 0.9, "atom_that_it_replaces": 2.69, "nearest_neighbours": [{"element": "O", "count": 4, "mean_charge": -1.23, "in_the_perfect_crystal": -1.34}]}, "−4": {"guest": -0.01, "atom_that_it_replaces": 2.69, "nearest_neighbours": [{"element": "O", "count": 2, "mean_charge": -1.2, "in_the_perfect_crystal": -1.32}]}}}, "second_code": {"method": "Our DFT code repeated the stable states in r²SCAN as single points on VASP's structures and spins, with its own PAW files and its own energies of the elements. It then searched each for a lower electronic state, with the spin free and the atoms held. The structures, the band edges, any change in a larger supercell and any hydrogen-like estimate are taken from the first calculation, so those aren't checked.", "levels_above_valence_band": {"(+2/+1)": {"VASP_eV": 0.4, "dft_eV": 0.41, "difference_as_percent_of_the_gap": 0.2}, "(+1/0)": {"VASP_eV": 1.04, "dft_eV": 1.07, "difference_as_percent_of_the_gap": 0.6}, "(0/−2)": {"VASP_eV": 2.94, "dft_eV": 2.94, "difference_as_percent_of_the_gap": 0.0}, "(−2/−4)": {"VASP_eV": 4.28, "dft_eV": 4.28, "difference_as_percent_of_the_gap": 0.0}}, "formation_energy_from_the_elements_in_mid_gap": {"VASP_eV": 10.62, "dft_eV": 10.5, "difference_as_percent": -1.1}, "search_by_charge": {"+2": "It found no state more than 0.05 eV lower.", "+1": "It found no state more than 0.05 eV lower.", "0": "It found no state more than 0.05 eV lower.", "−2": "It found no state more than 0.05 eV lower.", "−4": "It found no state more than 0.05 eV lower."}}, "g0w0": {"method": "Our DFT code ran G₀W₀ from r²SCAN, without spin–orbit coupling, on the host's own cell, with a k-mesh of 3×3×3, and on the defect's closed shells, with the supercell's 72 sites and one k-point. A closed shell's quasiparticle gives the level with the atoms held, and our own code corrects that for the cell's size, taking its charge as a point. VASP's energy of the relaxation that follows is added where an electron leaves, and subtracted where one arrives. A level that takes several electrons at once is the mean of its steps. These levels weren't converged in the cell's size or checked against measurements, and a d or f level can depend strongly on the functional from which G₀W₀ starts.", "host's_gap_eV": 5.5, "levels": {"(+2/+1)": {"r²SCAN's_level_as_percent_of_HSE06's_gap": 8, "G₀W₀'s_level_above_its_valence_band_eV": 0.27, "as_percent_of_its_gap": 5, "steps": [{"from_charge": 2, "to_charge": 1, "G₀W₀'s_level_with_the_atoms_held_eV": 1.29, "r²SCAN's_relaxation_energy_eV": 0.97, "change_in_a_larger_supercell_eV": -0.04}]}, "(+1/0)": {"r²SCAN's_level_as_percent_of_HSE06's_gap": 20, "G₀W₀'s_level_above_its_valence_band_eV": 0.73, "as_percent_of_its_gap": 13, "steps": [{"from_charge": 0, "to_charge": 1, "G₀W₀'s_level_with_the_atoms_held_eV": 0.21, "r²SCAN's_relaxation_energy_eV": 0.5, "change_in_a_larger_supercell_eV": 0.03}]}, "(0/−2)": {"r²SCAN's_level_as_percent_of_HSE06's_gap": 56, "doubt": "Our DFT code warned of this quasiparticle, or it mixes several of r²SCAN's orbitals.", "G₀W₀'s_level_above_its_valence_band_eV": 2.93, "as_percent_of_its_gap": 53, "steps": [{"from_charge": 0, "to_charge": -1, "G₀W₀'s_level_with_the_atoms_held_eV": 4.57, "r²SCAN's_relaxation_energy_eV": 1.17, "change_in_a_larger_supercell_eV": 0.01}, {"from_charge": -2, "to_charge": -1, "G₀W₀'s_level_with_the_atoms_held_eV": 1.39, "r²SCAN's_relaxation_energy_eV": 1.05, "change_in_a_larger_supercell_eV": 0.02}]}, "(−2/−4)": {"r²SCAN's_level_as_percent_of_HSE06's_gap": 82, "no_value_in_G₀W₀": "Some of the charge went to a band."}}}}, "HSE06": {"method": {"name": "HSE06 supercell at one k-point, with the atoms relaxed from where r²SCAN left them after a search in PBEsol, and from the structures that were supplied afterwards, and corrected for its size, with r²SCAN's changes of energy in a larger supercell of 144 atoms", "program": "Our DFT code, after the semilocal runs in VASP 6.6.1, with our own scripts for the search, the relaxations and the size correction", "known_error": "As it's run here, against 33 measured levels of 4d and 5d metals on a site (21 in Si or Ge), this method was 0.12 eV off on average, or 10% of the gap (32% at worst), and mostly too high, where guessing mid-gap is 26% off. Any that it didn't find in the gap (6) count as at its edge. That passed our mark. The tests of the method as it's run here weren't blind: the calculation, and our rules for which values count, were refined after results on those cases had been seen, though nothing was fitted to them."}, "values": {"host_band_gap_eV": 5.29, "further_charges_may_be_stable": true, "transition_levels": [{"charges": "+1/0", "above_valence_band_eV": 0.91, "below_conduction_band_eV": 4.38}, {"charges": "0/-2", "above_valence_band_eV": 2.9, "below_conduction_band_eV": 2.38}, {"charges": "-2/-4", "above_valence_band_eV": 4.39, "below_conduction_band_eV": 0.9}]}}, "DD-RSH-CAM": {"method": {"name": "DD-RSH-CAM supercell at one k-point, with the atoms relaxed from where r²SCAN left them after a search in PBEsol, and from the structures that were supplied afterwards, and corrected for its size, with r²SCAN's changes of energy in a larger supercell of 144 atoms", "program": "Our DFT code, after the semilocal runs in VASP 6.6.1, with our own scripts for the search, the relaxations and the size correction", "known_error": "As it's run here, against 31 measured levels of 4d and 5d metals on a site (21 in Si or Ge), this method was 0.17 eV off on average, or 13% of the gap (32% at worst), and mostly too high, where guessing mid-gap is 25% off. Any that it didn't find in the gap (6) count as at its edge. That passed our mark. It gave no value for 2 more. The tests of the method as it's run here weren't blind: the calculation, and our rules for which values count, were refined after results on those cases had been seen, though nothing was fitted to them."}, "values": {"host_band_gap_eV": 6.33, "stable_charges": [2, 1, 0, -2, -4], "transition_levels": [{"charges": "+2/+1", "above_valence_band_eV": 1.26, "below_conduction_band_eV": 5.07}, {"charges": "+1/0", "above_valence_band_eV": 1.69, "below_conduction_band_eV": 4.64}, {"charges": "0/-2", "above_valence_band_eV": 3.43, "below_conduction_band_eV": 2.9}, {"charges": "-2/-4", "above_valence_band_eV": 5.05, "below_conduction_band_eV": 1.28}], "further_charges_may_be_stable": true}}}, "formation_energy_from_the_elements_in_mid_gap": {"about": "The guest comes from its element at 0 K, and any atom that it replaces returns to its own, so no compound limits their chemical potentials. The Fermi level is in the middle of HSE06's gap, and each method has its own lowest charge there. The elements have r²SCAN's structures and magnetic orders in each method, but for weak moments and moves worth under 0.05 eV, and any change that r²SCAN found in a larger supercell is added in each, unless the notes on HSE06 say otherwise. Unless it's noted otherwise, the r²SCAN and rev-vdW-DF2 values are VASP's, shifted by our DFT code's difference from it on single points in r²SCAN. The HSE06 value comes from the same code and supercells as its levels, with no dispersion forces. The rev-vdW-DF2 value comes from single points in VASP on r²SCAN's structures and spins, at each charge within 0.5 eV of the lowest in r²SCAN. HSE06's and rev-vdW-DF2's formation energies haven't been checked against measurements. HSE06's value rests on elemental Pt and Zr, and a hybrid is poorly suited to a metal with partly filled d bands.", "r²SCAN": {"program": "VASP, shifted towards our DFT code", "charge": 0, "energy_eV": 10.5}, "HSE06": {"program": "our DFT code", "charge": 0, "energy_eV": 10.44, "by_charge_with_fermi_level_at_valence_band_top_eV": {"+1": 9.53, "0": 10.44, "−2": 16.25, "−4": 25.02}}, "rev-vdW-DF2": {"program": "VASP, shifted towards our DFT code", "charge": 0, "energy_eV": 10.12}, "agreement": {"on_the_sign": "they agree", "spread_eV": 0.38, "spread_as_percent_of_the_mean_size": 4}}, "explaining_quantities": {"about": "These are for the first supercell, and the charges that came out stable, except those whose energy is only an estimate. Each functional relaxes from the last one's structure, and stops once it's predicted to gain under 8 meV more (16 in r²SCAN, after its first step), so distances may be a few hundredths of an Å off its own minimum, or still the last one's. One k-point can split bonds that should be equal, by as much as 6% for a soft centre in a narrow gap, and so a splitting of that size doesn't show a real distortion. A guest's move off its site may be false too. Orbitals are Kohn–Sham ones at the supercell's one k-point, which misses the band edges, and count from that functional's own valence-band top with no correction for the cell's charge, so they aren't transition levels. The nearest atoms needn't all be bonded.", "host_band_edges_on_r²SCAN's_structure_with_the_mean_potentials_aligned": {"r²SCAN": {"valence_band_top_eV": 0.0, "conduction_band_bottom_eV": 4.15}, "HSE06": {"valence_band_top_eV": -0.7, "conduction_band_bottom_eV": 4.51}}, "host_static_permittivity_in_r²SCAN_principal_values": [16.5, 21.0, 22.8], "r²SCAN": {"moments_and_shares": "within VASP's atomic spheres", "nearest_atoms_of_the_replaced_atom_Å": {"O": [2.06, 2.07, 2.15, 2.16, 2.17, 2.26, 2.26]}, "by_charge": {"+2": {"no_atom_moved_in_this_functional": true, "nearest_atoms_Å": {"O": [1.93, 1.99, 2.03, 2.07, 2.08, 2.11, 2.17]}, "guest_off_its_site_Å": 0.09, "largest_move_of_a_host_atom_Å": 0.16, "the_cell's_moment_μB": 0, "highest_filled_orbital": {"eV": -0.08, "percent_on_the_guest": 0}, "lowest_empty_orbital": {"eV": 0.47, "percent_on_the_guest": 40}}, "+1": {"no_atom_moved_in_this_functional": true, "nearest_atoms_Å": {"O": [1.93, 1.97, 1.98, 2.03, 2.07, 2.12, 2.9]}, "guest_off_its_site_Å": 0.3, "largest_move_of_a_host_atom_Å": 0.35, "the_cell's_moment_μB": 1, "moment_on_the_guest_μB": 0.37, "highest_filled_orbital": {"eV": 0.03, "percent_on_the_guest": 29}, "lowest_empty_orbital": {"eV": 0.43, "percent_on_the_guest": 43}}, "0": {"no_atom_moved_in_this_functional": true, "nearest_atoms_Å": {"O": [1.98, 1.98, 2.04, 2.05, 2.09, 2.13, 2.9]}, "guest_off_its_site_Å": 0.3, "largest_move_of_a_host_atom_Å": 0.35, "the_cell's_moment_μB": 0, "highest_filled_orbital": {"eV": 0.35, "percent_on_the_guest": 47}, "lowest_empty_orbital": {"eV": 3.18, "percent_on_the_guest": 51}}, "-2": {"nearest_atoms_Å": {"O": [1.97, 2.02, 2.02, 2.05, 3.03, 3.08], "Zr": [2.86]}, "guest_off_its_site_Å": 0.84, "largest_move_of_a_host_atom_Å": 0.3, "the_cell's_moment_μB": 0, "highest_filled_orbital": {"eV": 1.26, "percent_on_the_guest": 72}, "lowest_empty_orbital": {"eV": 4.27, "percent_on_the_guest": 35}}, "-4": {"nearest_atoms_Å": {"O": [1.99, 2.0, 2.73, 2.78, 2.98], "Zr": [2.62, 2.78]}, "guest_off_its_site_Å": 1.46, "largest_move_of_a_host_atom_Å": 1.06, "the_cell's_moment_μB": 0, "highest_filled_orbital": {"eV": 1.77, "percent_on_the_guest": 69}, "lowest_empty_orbital": {"eV": 4.37, "percent_on_the_guest": 0}}}}, "HSE06": {"moments_and_shares": "Hirshfeld's and Voronoi's, in our DFT code", "nearest_atoms_of_the_replaced_atom_Å": {"O": [2.06, 2.06, 2.15, 2.15, 2.17, 2.26, 2.27]}, "by_charge": {"+2": {"is_settled": false, "nearest_atoms_Å": {"O": [1.94, 1.99, 1.99, 2.01, 2.02, 2.06, 2.72]}, "guest_off_its_site_Å": 0.38, "largest_move_of_a_host_atom_Å": 1.19, "the_cell's_moment_μB": 0, "highest_filled_orbital": {"eV": 0.34, "percent_on_the_guest": 34}, "lowest_empty_orbital": {"eV": 4.53, "percent_on_the_guest": 39}}, "+1": {"nearest_atoms_Å": {"O": [1.93, 1.96, 1.96, 2.01, 2.06, 2.1, 2.93]}, "guest_off_its_site_Å": 0.33, "largest_move_of_a_host_atom_Å": 0.36, "the_cell's_moment_μB": 1, "moment_on_the_guest_μB": 0.27, "highest_filled_orbital": {"eV": 0.01, "percent_on_the_guest": 13}, "lowest_empty_orbital": {"eV": 1.82, "percent_on_the_guest": 25}}, "0": {"nearest_atoms_Å": {"O": [1.96, 1.97, 2.04, 2.05, 2.08, 2.13, 2.9]}, "guest_off_its_site_Å": 0.3, "largest_move_of_a_host_atom_Å": 0.36, "the_cell's_moment_μB": 0, "highest_filled_orbital": {"eV": 0.25, "percent_on_the_guest": 34}, "lowest_empty_orbital": {"eV": 4.48, "percent_on_the_guest": 42}}, "-2": {"nearest_atoms_Å": {"O": [1.97, 2.01, 2.02, 2.04, 3.06, 3.07], "Zr": [2.87]}, "guest_off_its_site_Å": 0.86, "largest_move_of_a_host_atom_Å": 0.31, "the_cell's_moment_μB": 0, "highest_filled_orbital": {"eV": 1.21, "percent_on_the_guest": 62}, "lowest_empty_orbital": {"eV": 5.48, "percent_on_the_guest": 2}}, "-4": {"nearest_atoms_Å": {"O": [1.98, 1.99, 2.73, 2.84, 2.95], "Zr": [2.62, 2.78]}, "guest_off_its_site_Å": 1.47, "largest_move_of_a_host_atom_Å": 1.01, "the_cell's_moment_μB": 0, "highest_filled_orbital": {"eV": 2.0, "percent_on_the_guest": 57}, "lowest_empty_orbital": {"eV": 5.5, "percent_on_the_guest": 0}}}}, "DD-RSH-CAM": {"moments_and_shares": "Hirshfeld's and Voronoi's, in our DFT code", "nearest_atoms_of_the_replaced_atom_Å": {"O": [2.05, 2.07, 2.14, 2.14, 2.16, 2.27, 2.29]}, "by_charge": {"+2": {"nearest_atoms_Å": {"O": [1.93, 1.99, 1.99, 2.01, 2.01, 2.06, 2.72]}, "guest_off_its_site_Å": 0.38, "largest_move_of_a_host_atom_Å": 1.22, "the_cell's_moment_μB": 0, "highest_filled_orbital": {"eV": 0.25, "percent_on_the_guest": 30}, "lowest_empty_orbital": {"eV": 5.63, "percent_on_the_guest": 37}}, "+1": {"nearest_atoms_Å": {"O": [1.95, 1.96, 1.97, 2.0, 2.06, 2.1, 2.94]}, "guest_off_its_site_Å": 0.35, "largest_move_of_a_host_atom_Å": 0.35, "the_cell's_moment_μB": 1, "moment_on_the_guest_μB": 0.1, "highest_filled_orbital": {"eV": 0.01, "percent_on_the_guest": 10}, "lowest_empty_orbital": {"eV": 3.52, "percent_on_the_guest": 9}}, "0": {"nearest_atoms_Å": {"O": [1.94, 1.96, 2.03, 2.04, 2.07, 2.13, 2.92]}, "guest_off_its_site_Å": 0.31, "largest_move_of_a_host_atom_Å": 0.37, "the_cell's_moment_μB": 0, "highest_filled_orbital": {"eV": 0.15, "percent_on_the_guest": 30}, "lowest_empty_orbital": {"eV": 5.58, "percent_on_the_guest": 40}}, "-2": {"nearest_atoms_Å": {"O": [1.97, 2.01, 2.02, 2.03, 3.05, 3.09], "Zr": [2.89]}, "guest_off_its_site_Å": 0.86, "largest_move_of_a_host_atom_Å": 0.33, "the_cell's_moment_μB": 0, "highest_filled_orbital": {"eV": 1.23, "percent_on_the_guest": 70}, "lowest_empty_orbital": {"eV": 6.53, "percent_on_the_guest": 1}}, "-4": {"nearest_atoms_Å": {"O": [1.98, 1.99, 2.72, 2.88, 2.93], "Zr": [2.6, 2.77]}, "guest_off_its_site_Å": 1.47, "largest_move_of_a_host_atom_Å": 0.98, "the_cell's_moment_μB": 0, "highest_filled_orbital": {"eV": 2.23, "percent_on_the_guest": 56}, "lowest_empty_orbital": {"eV": 6.53, "percent_on_the_guest": 0}}}}}, "structure": {"host": {"relaxed_in": "r²SCAN", "relaxed_by": "our DFT code", "cell": {"a": 5.153, "b": 5.225, "c": 5.33, "beta": 99.41}, "sites": [["Zr", "4e", 0.2239, 0.0421, 0.2903], ["O", "4e", 0.0504, 0.7427, 0.5221], ["O", "4e", 0.4311, 0.167, 0.6554]], "starting_structure": "a measured one from the Crystallography Open Database"}, "defect_in_r²SCAN": {"supercell_vectors_Å": [[6.014, -5.225, -5.27], [6.014, 5.225, -5.27], [3.43, 0.0, 10.51]], "the_16_nearest_atoms_from_the_guest_by_charge_Å": {"+2": [["O", 1.63, -1.03, 0.16], ["O", 0.76, 0.73, 1.69], ["O", 1.17, 1.46, -0.8], ["O", -1.0, -1.46, 1.08], ["O", -1.53, 1.1, 0.89], ["O", -0.62, -1.39, -1.46], ["O", -1.08, 1.0, -1.59], ["Zr", 2.55, -0.4, 2.14], ["Zr", -0.43, 2.26, 2.57], ["Zr", -2.23, -2.59, -0.5], ["Zr", -2.69, -0.43, 2.15], ["Zr", 0.45, 2.19, -2.7], ["Zr", -2.26, 2.67, -0.5], ["O", -3.42, -1.11, 0.26], ["O", 1.31, -1.88, 2.81], ["Zr", -1.8, -0.43, -3.16]], "+1": [["O", 1.63, -1.03, 0.05], ["O", 0.94, 1.47, -0.91], ["O", 0.71, 0.8, 1.67], ["O", -1.09, -1.41, 0.97], ["O", -1.6, 1.15, 0.63], ["O", -0.75, -1.17, -1.6], ["O", -1.41, 1.38, -2.13], ["Zr", 2.48, -0.33, 1.99], ["Zr", -0.53, 2.33, 2.36], ["Zr", -2.31, -2.45, -0.69], ["O", 1.22, -1.83, 2.66], ["Zr", -2.81, -0.36, 1.98], ["Zr", -2.31, 2.71, -0.73], ["O", -3.53, -1.02, 0.1], ["Zr", 0.26, 2.27, -2.93], ["O", 3.47, 1.21, 0.72]], "0": [["O", 1.72, -0.97, 0.01], ["O", 0.72, 0.81, 1.65], ["O", -1.09, -1.42, 0.97], ["O", 1.0, 1.53, -0.94], ["O", -1.61, 1.17, 0.65], ["O", -0.74, -1.18, -1.61], ["O", -1.41, 1.38, -2.12], ["Zr", 2.48, -0.33, 1.96], ["Zr", -0.52, 2.33, 2.35], ["Zr", -2.29, -2.43, -0.7], ["Zr", -2.79, -0.34, 1.97], ["O", 1.22, -1.81, 2.66], ["Zr", -2.29, 2.71, -0.72], ["O", -3.52, -1.0, 0.09], ["Zr", 0.3, 2.26, -2.89], ["O", 3.5, 1.23, 0.72]], "-2": [["O", 0.87, 1.76, 0.19], ["O", -1.02, -1.61, -0.66], ["O", 1.52, -0.95, 0.93], ["O", -1.51, 1.08, -0.88], ["Zr", 0.2, 2.21, -1.81], ["O", 0.43, 0.67, 2.93], ["O", -1.53, -1.68, 2.08], ["O", 1.42, 0.76, -2.63], ["Zr", -2.09, -0.44, -2.27], ["O", -2.09, 1.28, 1.94], ["O", 1.91, -1.99, -1.62], ["Zr", 0.15, -3.06, -1.85], ["Zr", -2.49, 2.59, 0.42], ["Zr", 2.09, -0.36, 2.94], ["Zr", -2.53, -2.58, 0.41], ["O", -0.5, -1.55, -3.27]], "-4": [["O", -0.2, 1.92, -0.5], ["O", 0.1, -1.66, 1.11], ["Zr", 0.96, -0.14, 2.44], ["O", -0.63, 1.02, 2.45], ["Zr", 1.5, -2.34, -0.18], ["O", -2.11, -1.32, -1.24], ["O", 0.85, -1.82, -2.2], ["O", 2.28, 1.52, 1.29], ["O", 0.24, 0.96, -3.08], ["Zr", 1.53, 2.93, -0.17], ["O", 2.71, -1.22, 1.48], ["O", 2.68, 1.4, -1.41], ["Zr", 1.94, -0.15, -2.75], ["O", -2.65, 1.48, -1.49], ["O", -2.66, -1.37, 1.6], ["O", 3.11, -1.17, -1.15]]}}}, "notes": {"on all the methods": ["Charges from +2 to −4 were calculated, in a supercell of 72 atoms whose images lie 9.6 Å apart. There, at one mean-value k-point, away from Γ, VASP relaxed 147 defect structures with PBEsol, and then, with r²SCAN, the best at each charge that the defect held. A relaxation stops, often at its first step in the second functional, once it is predicted to gain under 4 meV more in the first or 8 meV in the second (16 after its first step), and that gain is counted. One that runs out of steps may have up to 50 meV left. The size correction (after Kumagai and Oba) uses a static permittivity of 17 to 23 by axis. Of the structures in PBEsol, 68 began from random distortions, at charges of +2, +1, 0, −1, −2, −3 and −4. Where PBEsol left other forms near the best there, the lowest few were relaxed in r²SCAN too. Last, eleven in PBEsol began from the best structure of a nearby charge. That stage found no clearly lower state that is counted. After all that, two more structures were supplied, since other runs of ours suggested a lower state or a further stable charge. At +2 and −4 there were two from a separate search of ours for the same defect, in r²SCAN and HSE06, whose moves of the atoms were copied from a wider supercell. Each was relaxed in r²SCAN in the first supercell and, if it was sound there, in the larger one, which decides. That lowered r²SCAN's own state by 0.34 eV at −4. At +2 it gave no clearly lower state that is counted in r²SCAN. No such find was supplied at other charges, whose changes in the larger supercell stay as they were.", "An electron that might trap itself beside it wasn't sought.", "Only the nearest neighbours are listed, so longer bonds may be left out.", "Every value leaves out spin–orbit coupling, which in r²SCAN hardly changes the host's gap. It is strong in the 5d shell of Pt, so any level or spin that involves that shell is less sure.", "The host was relaxed with its symmetry kept. On a coarser k-mesh that both codes took, VASP's gap with the supercell's PAW files differs from our DFT code's in HSE06 by +0.003 eV (+0.1%), and in DD-RSH-CAM by +0.014 eV (+0.2%).", "DD-RSH-CAM's share of exact exchange comes from the electronic permittivity in r²SCAN, and wasn't made self-consistent. Fitted to the screening in the random-phase approximation on r²SCAN's bands, its inverse range is 1.47 Å⁻¹.", "The search can still miss a lower structure. In 91 settled defects of a random sample, twelve further random starting structures at each charge that they held lowered the least energy at some Fermi level by over 0.1 eV in 11, in r²SCAN's first supercell. The median of those falls was 0.4 eV (17% of the gap), and the largest 1.9 eV. Counting unstable charges too, 27 of 424 states fell by over 0.1 eV. This record's values include no such further random structures.", "To scale any error here, 0.1 eV is 1.9% of this crystal's gap in HSE06. The tests and other runs of ours that the methods' notes cite mostly used earlier builds of the programs."], "on r²SCAN": ["Aligned by the mean electrostatic potential, HSE06's valence-band top lies 0.70 eV below r²SCAN's, and its conduction-band bottom 0.36 eV above r²SCAN's, whose gap is 4.15 eV with the supercell's settings. Unless it is said below, a deep level stays put while those edges move, so its depth changes by that edge's shift.", "With r²SCAN, VASP also relaxed the states that are stable or nearly so in a larger supercell, of 144 atoms whose images lie 12.5 Å apart, and corrected them likewise. That changed their energies by +0.05 eV at +2, 0.00 eV at +1, +0.03 eV at 0, +0.04 eV at −1, +0.06 eV at −2, +0.08 eV at −3 and +0.04 eV at −4. The results include those changes, while the structures and the relaxation that follows a capture are the first cell's. Any other charge takes the change of the nearest one that was repeated. Counting from the valence-band top, the first cell alone gave (+2/+1) at 0.44 eV; (+1/0) at 1.01 eV; (0/−2) at 2.92 eV; (−2/−4) at 4.29 eV.", "The level (0/−2) takes more than one electron at once (negative U), and there the charge −1 lies 0.45 eV higher. The level (−2/−4) takes more than one electron at once (negative U), and there the charge −3 lies 0.64 eV higher.", "At a charge of 0, it has 6 O at 1.98 to 2.13 Å, where Zr had 7 O at 2.05 to 2.27 Å (of which 1 O is now 2.90 Å away), and lies 0.3 Å off the site. At a charge of +1, with one unpaired electron and 66% of the atoms' spin on one Pt and one O, it has 6 O at 1.93 to 2.12 Å, where Zr had 7 O at 2.05 to 2.27 Å (of which 1 O is now 2.90 Å away), and lies 0.3 Å off the site. At a charge of +2, it has 7 O at 1.93 to 2.17 Å, where Zr had 7 O at 2.05 to 2.27 Å. At a charge of −2, it has 4 O at 1.97 to 2.05 Å, where Zr had 7 O at 2.05 to 2.27 Å (of which 3 O are now 3.03 to 3.13 Å away), and lies 0.8 Å off the site. At a charge of −4, it has 2 O at 2.00 Å, where Zr had 7 O at 2.05 to 2.27 Å (of which 5 O are now 2.73 to 3.78 Å away), and lies 1.5 Å off the site, and one O atom has moved 1.1 Å off its site.", "At a charge of −1 the defect can capture an electron from the conduction-band bottom, which frees 2.72 eV. The atoms then move, by 15.3 amu^½ Å in mass-weighted distance, and give 2.49 eV to phonons, so the emission peaks at 0.23 eV. Of that relaxation, 0.29 eV is the correction for the cell's size, mostly for the ions' polarisation beyond it. The motion and its forces are only those within the cell. Any error in HSE06's gap passes into these energies. So this capture's relaxation probably includes a step from one well to another, which one pair of parabolas doesn't describe, and no phonon energy, Huang–Rhys factor, barrier or width is given. This capture is at the level (−1/−2), 2.49 eV above the valence-band top and 2.72 eV below the conduction-band bottom. That isn't among the levels above, since the state at a charge of −1 misses being stable by 0.45 eV where it comes nearest. In that state, with one unpaired electron and 67% of the atoms' spin on one Pt, it has 6 O at 1.99 to 2.27 Å, where Zr had 7 O at 2.05 to 2.27 Å (of which 1 O is now 2.89 Å away), and lies 0.3 Å off the site. This isn't the light of a transition within Pt's own d or f shells, which wasn't calculated. By these energies so much of what the capture frees goes to phonons that it would hardly give light, so its peak is only for information. In our tests of an earlier version of this method in GaN, emission peaks were 0.15 to 0.9 eV too low, or 4 to 26% of its gap.", "Where Pt has a partly filled d or f shell, its levels are less sure, since r²SCAN misplaces such a shell.", "O₂ is taken as no richer than at 1000 K and 1 bar, and all else is at 0 K. With the Fermi level less than 1.54 eV below the conduction-band bottom its energy is below zero, so it would form until it had pushed the Fermi level back.", "The size correction reaches 1.6 eV in the first supercell, so the energy at a charge of −4 is less sure. The level (+2/+1) lies inside r²SCAN's own valence band, and would leave the gap if it moved with that edge to HSE06's. By this method, the last hole at a charge of +2 is bound hardly more deeply, if at all, than one that traps itself in the perfect crystal, which gains 0.38 eV with its self-interaction avoided. So it may belong or pass to the host, and that charge may not be stable. HSE06 often makes so wide a gap too narrow, by a few tenths of an eV or, in the widest, by over 2 eV, so levels may lie further from one edge or both than is given, and one just inside the true gap may be missed. The edges' error also passes into the formation energies of charged states, and of those with a shallow or localised carrier.", "The chemical potentials rest on energies at 0 K in r²SCAN, by our DFT code, of the elements, the host and any competing phases, each relaxed within its symmetry and searched for lower magnetic states in small cells. Those phases were picked from lists of known and predicted crystals by earlier calculations and learned potentials' estimates, so one may have been missed. Unmeasured cells that seem to be only the host with a little of the guest weren't counted."], "on HSE06": ["Our DFT code then relaxed the perfect cell and nine of the defect's structures in HSE06, on the same lattice. The perfect cell's atoms moved by up to 0.01 Å, which gained 0.04 eV, and the defect's structures were given the same moves beforehand. The valence-band top and the gap of 5.29 eV are HSE06's by our DFT code for the crystal's own cell, whose atoms were relaxed likewise, but on a k-mesh and with its symmetry kept. That widened the gap by 0.08 eV.", "At a charge of +2, some of the holes are in a bond between the host's own O atoms. In HSE06 the lowest such bond that we found in the perfect crystal, calculated likewise, has its own level (+2/0) 0.67 eV above the valence-band top. The defect's state in HSE06 lies only 0.15 eV lower than it would with such holes in such bonds far away, so they are taken as the host's, and that method counts no charge from +2 up. Whether a charge more positive than +1 is stable isn't known.", "At each structure's end our DFT code searched for a lower electronic state, with the net spin free. The atoms were held in that search, so it can miss a state that is lower only once they have moved. For the states that count it found none more than 0.03 eV lower.", "Last, this hybrid relaxed the defect straight from each supplied structure. At +2 and −4 that gave the state that counts, whose gain on relaxing is from there.", "With r²SCAN, VASP also relaxed the states that are stable or nearly so in a larger supercell, of 144 atoms whose images lie 12.5 Å apart, and corrected them likewise. That changed their energies by +0.05 eV at +2, 0.00 eV at +1, +0.03 eV at 0, +0.04 eV at −1, +0.06 eV at −2, +0.08 eV at −3 and +0.04 eV at −4. HSE06 wasn't run in that cell, and its energies at those charges are given the same changes. Any other charge takes the change of the nearest one that was repeated. But the hybrid's state takes +0.14 eV at +2 instead, which is r²SCAN's change for another of its structures or spins.", "As the Fermi level rises through the gap, the defect's charge seems to go from +2 to +1, then 0, then −2, then −4. (+2/+1) isn't settled, and came out 0.58 eV above the valence-band top and 4.71 eV below the conduction-band bottom. (+1/0) lies 0.91 eV above the valence-band top and 4.38 eV below the conduction-band bottom. (0/−2) lies 2.90 eV above the valence-band top and 2.38 eV below the conduction-band bottom. It takes more than one electron at once (negative U), and there the charge −1 lies 0.42 eV higher. (−2/−4) lies 4.39 eV above the valence-band top and 0.90 eV below the conduction-band bottom. It takes more than one electron at once (negative U), and there the charge −3 lies 0.67 eV higher.", "Counting from the valence-band top, the study from r²SCAN's energies, in HSE06's gap of 5.21 eV on r²SCAN's structure, has (+2/+1) at 0.40 eV; (+1/0) at 1.04 eV; (0/−2) at 2.94 eV; (−2/−4) at 4.28 eV.", "At a charge of 0, it has 6 O at 1.96 to 2.13 Å, where Zr had 7 O at 2.05 to 2.27 Å (of which 1 O is now 2.90 Å away), and lies 0.3 Å off the site. At a charge of +1, with one unpaired electron and 88% of the atoms' spin on one O and one Pt, it has 6 O at 1.93 to 2.10 Å, where Zr had 7 O at 2.05 to 2.27 Å (of which 1 O is now 2.93 Å away), and lies 0.3 Å off the site. At a charge of +2, it has 6 O at 1.94 to 2.06 Å, where Zr had 7 O at 2.05 to 2.27 Å (of which 1 O is now 2.72 Å away), and lies 0.4 Å off the site, and one O atom has moved 1.2 Å off its site, and two O have formed a bond of 1.46 Å. At a charge of −2, it has 4 O at 1.97 to 2.04 Å, where Zr had 7 O at 2.05 to 2.27 Å (of which 3 O are now 3.06 to 3.14 Å away), and lies 0.9 Å off the site. At a charge of −4, it has 2 O at 1.99 Å, where Zr had 7 O at 2.05 to 2.27 Å (of which 5 O are now 2.73 to 3.79 Å away), and lies 1.5 Å off the site, and one O atom has moved 1.0 Å off its site.", "The defect's own relaxation in HSE06 gained 0.46 eV at +2, 0.13 eV at +1, 0.02 eV at 0, 0.01 eV at −1, 0.02 eV at −2, 0.02 eV at −3 and 0.41 eV at −4.", "The following capture's numbers are only for information, and aren't settled, since one of its two states isn't counted as stable. At a charge of −1 the defect can capture an electron from the conduction-band bottom, which frees 2.80 eV. The atoms then move, by 15.6 amu^½ Å in mass-weighted distance, and give 2.49 eV to phonons, so the emission peaks at 0.31 eV. Of that relaxation, 0.30 eV is the correction for the cell's size, mostly for the ions' polarisation beyond it. The motion and its forces are only those within the cell. Any error in HSE06's gap passes into these energies. So this capture's relaxation probably includes a step from one well to another, which one pair of parabolas doesn't describe, and no phonon energy, Huang–Rhys factor, barrier or width is given. This capture is at the level (−1/−2), 2.49 eV above the valence-band top and 2.80 eV below the conduction-band bottom. That isn't among the levels above, since the state at a charge of −1 misses being stable by 0.42 eV where it comes nearest. In that state, with one unpaired electron and 65% of the atoms' spin on one Pt, it has 6 O at 1.99 to 2.29 Å, where Zr had 7 O at 2.05 to 2.27 Å (of which 1 O is now 2.89 Å away), and lies 0.3 Å off the site.", "Where Pt has a partly filled d or f shell, its levels are less sure, since its starting structures and spins come mostly from semilocal functionals, and a hybrid too can misplace such a shell.", "HSE06 often makes so wide a gap too narrow, by a few tenths of an eV or, in the widest, by over 2 eV, so levels may lie further from one edge or both than is given, and one just inside the true gap may be missed.", "The search can miss holes that are trapped on separate anions, and the hybrid was given a further start for them only where its notes say so, on one choice of atoms. So a state with several holes may lie lower than any here, by some tenths of an eV or more, which would move or add levels on the valence band's side."], "on DD-RSH-CAM": ["Our DFT code then relaxed the perfect cell and nine of the defect's structures in DD-RSH-CAM, on the same lattice. The perfect cell's atoms moved by up to 0.06 Å, which gained 0.17 eV, and the defect's structures were given the same moves beforehand. The valence-band top and the gap of 6.33 eV are DD-RSH-CAM's by our DFT code for the crystal's own cell, whose atoms were relaxed likewise, but on a k-mesh and with its symmetry kept. That widened the gap by 0.17 eV. DD-RSH-CAM's share of exact exchange falls from 100% at short range to 21% at long range, which is the inverse of the crystal's electronic permittivity, and is half way between at 0.3 Å. Where a band edge is made of d levels whose shell isn't full, DD-RSH-CAM's gap can be far too wide: by 1 to 3 eV in the monoxides from MnO to NiO (Liu et al., 2020, J. Phys.: Condens. Matter 32, 015502). In our tests it is 0.7 eV too wide in TiO₂, whose shell is empty, and in LiCoO₂, whose cobalt has no moment, it is 6.5 eV where HSE06 gives 4.2.", "At each structure's end our DFT code searched for a lower electronic state, with the net spin free. The atoms were held in that search, so it can miss a state that is lower only once they have moved. For the states that count it found none more than 0.03 eV lower.", "Last, this hybrid relaxed the defect straight from each supplied structure. At +2 and −4 that gave the state that counts, whose gain on relaxing is from there.", "With r²SCAN, VASP also relaxed the states that are stable or nearly so in a larger supercell, of 144 atoms whose images lie 12.5 Å apart, and corrected them likewise. That changed their energies by +0.05 eV at +2, 0.00 eV at +1, +0.03 eV at 0, +0.04 eV at −1, +0.06 eV at −2, +0.08 eV at −3 and +0.04 eV at −4. DD-RSH-CAM wasn't run in that cell, and its energies at those charges are given the same changes. Any other charge takes the change of the nearest one that was repeated. But the hybrid's state takes +0.14 eV at +2 instead, which is r²SCAN's change for another of its structures or spins.", "As the Fermi level rises through the gap, the defect's charge goes from +2 to +1, then 0, then −2, then −4. (+2/+1) lies 1.26 eV above the valence-band top and 5.07 eV below the conduction-band bottom. (+1/0) lies 1.69 eV above the valence-band top and 4.64 eV below the conduction-band bottom. (0/−2) lies 3.43 eV above the valence-band top and 2.90 eV below the conduction-band bottom. It takes more than one electron at once (negative U), and there the charge −1 lies 0.31 eV higher. (−2/−4) lies 5.05 eV above the valence-band top and 1.28 eV below the conduction-band bottom. It takes more than one electron at once (negative U), and there the charge −3 lies 0.60 eV higher.", "Counting from the valence-band top, the study from r²SCAN's energies, in HSE06's gap of 5.2 eV, has (+2/+1) at 0.40 eV; (+1/0) at 1.04 eV; (0/−2) at 2.94 eV; (−2/−4) at 4.28 eV. That puts (+2/+1) 4.81 eV, (+1/0) 4.17 eV, (0/−2) 2.27 eV and (−2/−4) 0.93 eV below HSE06's conduction-band bottom.", "At a charge of 0, it has 6 O at 1.94 to 2.13 Å, where Zr had 7 O at 2.05 to 2.30 Å (of which 1 O is now 2.92 Å away), and lies 0.3 Å off the site. At a charge of +1, with one unpaired electron and 83% of the atoms' spin on one O, it has 6 O at 1.95 to 2.10 Å, where Zr had 7 O at 2.05 to 2.30 Å (of which 1 O is now 2.94 Å away), and lies 0.4 Å off the site. At a charge of +2, it has 6 O at 1.93 to 2.06 Å, where Zr had 7 O at 2.05 to 2.30 Å (of which 1 O is now 2.72 Å away), and lies 0.4 Å off the site, and one O atom has moved 1.2 Å off its site, and two O have formed a bond of 1.45 Å. At a charge of −2, it has 4 O at 1.97 to 2.03 Å, where Zr had 7 O at 2.05 to 2.30 Å (of which 3 O are now 3.05 to 3.15 Å away), and lies 0.9 Å off the site. At a charge of −4, it has 2 O at 1.98 Å, where Zr had 7 O at 2.05 to 2.30 Å (of which 5 O are now 2.72 to 3.79 Å away), and lies 1.5 Å off the site, and one O atom has moved 1.0 Å off its site.", "The defect's own relaxation in DD-RSH-CAM gained 0.50 eV at +2, 0.40 eV at +1, 0.04 eV at 0, 0.03 eV at −1, 0.06 eV at −2, 0.07 eV at −3 and 0.50 eV at −4.", "The following capture's numbers are only for information, and aren't settled, since one of its two states isn't counted as stable. At a charge of −1 the defect can capture an electron from the conduction-band bottom, which frees 3.21 eV. The atoms then move, by 15.6 amu^½ Å in mass-weighted distance, and give 2.47 eV to phonons, so the emission peaks at 0.74 eV. Of that relaxation, 0.33 eV is the correction for the cell's size, mostly for the ions' polarisation beyond it. The motion and its forces are only those within the cell. Any error in DD-RSH-CAM's gap passes into these energies. So this capture's relaxation probably includes a step from one well to another, which one pair of parabolas doesn't describe, and no phonon energy, Huang–Rhys factor, barrier or width is given. This capture is at the level (−1/−2), 3.12 eV above the valence-band top and 3.21 eV below the conduction-band bottom. That isn't among the levels above, since the state at a charge of −1 misses being stable by 0.31 eV where it comes nearest. In that state, with one unpaired electron and 68% of the atoms' spin on one Pt, it has 6 O at 1.98 to 2.31 Å, where Zr had 7 O at 2.05 to 2.30 Å (of which 1 O is now 2.92 Å away), and lies 0.3 Å off the site.", "Where Pt has a partly filled d or f shell, its levels are less sure, since its starting structures and spins come mostly from semilocal functionals, and a hybrid too can misplace such a shell.", "In the study in r²SCAN, the last hole at a charge of +2 is bound hardly more deeply, if at all, than one that traps itself in the perfect crystal, which gains 0.38 eV with its self-interaction avoided. So it may belong or pass to the host, and that charge may not be stable.", "The search didn't go past a charge of +2, at which two O are bonded to each other. Such a state can often take a further hole, so a higher charge may be stable.", "The search can miss holes that are trapped on separate anions, and the hybrid was given a further start for them only where its notes say so, on one choice of atoms. So a state with several holes may lie lower than any here, by some tenths of an eV or more, which would move or add levels on the valence band's side.", "At a charge of +2, some of the holes are in a bond between the host's own O atoms. In DD-RSH-CAM the lowest such bond that we found in the perfect crystal, calculated likewise, has its own level (+2/0) 1.36 eV above the valence-band top. To move two of the defect's holes into one far away would cost 0.23 eV at +2."]}, "run_times": ["HSE06 single point, with a search for lower states, in our DFT code (72 atoms): 295 s on 8 vCPUs (AMD EPYC).", "HSE06 relaxation, with a search for lower states, in our DFT code, 2 runs (72 atoms): 188 to 1,323 s each on 8 vCPUs (AMD EPYC).", "HSE06 band edges of the host in our DFT code (12 atoms): 12 s on 16 vCPUs (AMD EPYC).", "HSE06 relaxation of the host's own cell in our DFT code (12 atoms): 41 s on 8 vCPUs (AMD EPYC).", "HSE06 band edges of the host in our DFT code (12 atoms): 31 s on 8 vCPUs (Intel Xeon).", "HSE06 relaxation, with a search for lower states, in our DFT code, 7 runs (72 atoms): 15 to 33 s each on one H200.", "DD-RSH-CAM single point, with a search for lower states, in our DFT code (72 atoms): 439 s on 8 vCPUs (AMD EPYC).", "DD-RSH-CAM relaxation, with a search for lower states, in our DFT code, 2 runs (72 atoms): 479 to 1,740 s each on 8 vCPUs (AMD EPYC).", "DD-RSH-CAM band edges of the host in our DFT code (12 atoms): 20 s on 16 vCPUs (AMD EPYC).", "DD-RSH-CAM relaxation of the host's own cell in our DFT code (12 atoms): 230 s on 8 vCPUs (Intel Xeon).", "DD-RSH-CAM band edges of the host in our DFT code (12 atoms): 51 s on 8 vCPUs (AMD EPYC).", "DD-RSH-CAM relaxation, with a search for lower states, in our DFT code, 7 runs (72 atoms): 26 to 55 s each on one H200.", "HSE06 relaxation, with a search for lower states, in our DFT code (72 atoms): 21 s on one H100.", "HSE06 single point, with a search for lower states, in our DFT code (72 atoms): 13 s on one H200.", "DD-RSH-CAM relaxation, with a search for lower states, in our DFT code (72 atoms): 33 s on one H100.", "DD-RSH-CAM single point, with a search for lower states, in our DFT code (72 atoms): 14 s on one H200.", "HSE06 single point of a reference in our DFT code, 2 runs (1 to 2 atoms): 17 to 41 s each on 8 vCPUs (AMD EPYC).", "r²SCAN single point, with a search for lower states, in our DFT code, 6 runs (72 atoms): 42 to 128 s each on 8 vCPUs (AMD EPYC, Intel Xeon).", "r²SCAN single point of a reference in our DFT code, 2 runs (1 to 2 atoms): 3 to 8 s each on 8 vCPUs (AMD EPYC).", "G₀W₀ of the host in our DFT code (12 atoms): 12 s on 16 vCPUs (AMD EPYC).", "G₀W₀ of a doped supercell in our DFT code, 4 runs (72 atoms): 48 to 68 s each on 16 vCPUs (AMD EPYC, Intel Xeon)."]}